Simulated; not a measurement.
{"formula": "LiCaBiCl6", "space_group": "P-31c", "property": "band gap", "method": {"name": "HSE06, without phonons or spin–orbit coupling, but for the values that name the coupling", "program": "dft", "known_error": "In our tests on 56 compounds of Tl, Pb or Bi, HSE06 without spin–orbit coupling missed the measured gap by 0.5 eV on average, and was usually too wide."}, "notes": ["The change that spin–orbit coupling makes to the gap is from HSE06 made self-consistent with it.", "In our tests on 16 gaps under 4 eV, HSE06 with the coupling was 0.2 eV narrower than measured on average, and it can be 1 eV narrower in an ionic crystal."], "values": {"band_gap_eV": 5.06, "gap_type": "direct", "valence_top_at": "A", "conduction_bottom_at": "A", "least_direct_gap_eV": 5.06, "band_gap_with_spin_orbit_eV": 3.89, "gap_type_with_spin_orbit": "indirect", "least_direct_gap_with_spin_orbit_eV": 3.92}, "structure": {"cell": {"a": 6.789, "c": 11.605}, "sites": [["Li", "2b", 0, 0, 0], ["Ca", "2c", "1/3", "2/3", 0.25], ["Bi", "2d", "2/3", "1/3", 0.25], ["Cl", "12i", 0, 0.3301, 0.6211]], "relaxed_in": "r²SCAN+rVV10", "starting_structure": "a calculated one from the Alexandria database"}, "ground_state": {"method": "r²SCAN+rVV10", "program": "dft", "energy_above_hull_meV_per_atom": 32, "band_gap_eV": 4.48, "band_gap_with_spin_orbit_eV": 3.33, "magnetic_order": "none"}, "run_times": {"this_property": ["HSE06 single point with band energies, 2 runs (18 atoms): 16 s (18 k-points, bands at 3 k-points) and 21 s (12 k-points, bands at 2 k-points) on 16 vCPUs.", "HSE06+SOC single point with band energies (18 atoms, 12 k-points, bands at 2 k-points): 2.4 min on 32 vCPUs (Intel Xeon).", "Together these used 86 vCPU-minutes."]}}